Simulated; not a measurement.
{"title": "A matched pair for the selective deposition of Co: CoCp₂, with no inhibitor, on oxidised Cu and on SiO₂", "precursor": "CoCp₂ [bis(cyclopentadienyl)cobalt]", "co-reactant": "H₂ [hydrogen]", "series": ["Selective deposition: CoCp₂ [bis(cyclopentadienyl)cobalt], with no inhibitor, on two surfaces. The first is each member in turn, and the second is amorphous SiO₂ with 4.1 OH per nm²", "Selective deposition: each precursor, with no inhibitor, on two surfaces. The first is Cu₂O(100) with 5.6 bridging OH per nm² (a model of copper's native oxide), and the second is amorphous SiO₂ with 4.1 OH per nm²"], "method": "Plane-wave PAW DFT, on periodic slabs. Learned potentials quenched any glass and proposed the poses and paths, and r²SCAN+rVV10 refined the lowest, so it gives the structures, bond lengths and charges. The other functionals' energies are single points on those structures, with hybrids only where the slab has a gap. A lower pose or path may exist, and only a few sorts of first reaction were searched.", "known_errors": "Such calculations failed our test of whether they predict a measured selectivity. A kinetic rule, which we fixed beforehand, turned their energies into a call of growth on one surface, on the other, or with no selectivity. It was right for 22 of 50 published cases (44%), where always saying “no selectivity” is right for 25. Of the 25 selective cases it got 6 and had 3 backwards, and it called 9 of the other 25 selective. Where all the functionals agreed it was right for 19 of 38. On 24 further cases it got 11, as does that same guess. This tests the slabs, the energies and that rule together, and says nothing of any one energy's accuracy. The simpler comparisons of rates that are given here weren't tested themselves, and neither they nor the methods' agreement should be read as a forecast of whether or where a film grows. Each surface is one small, ideal patch, which is taken to stay as it is. A rate is that of the most reactive site that was found, however scarce, so a face with few such sites can seem as reactive as one with many. Steps, grain boundaries, dirt, later reactions, the precursor's decomposition in the gas and the growth of nuclei are left out, so a ratio of first steps' rates isn't a film's selectivity. This method's transition states missed our check against measurements: r²SCAN+rVV10 put 18 of 19, mostly of small molecules on silicon and metals, lower against the gas than experiments do, and was off by 0.38 eV on average (76% of their mean size, or 3.7 decades in a rate at 250 °C), and rev-vdW-DF2 by 0.30 eV (59%). A second check judged r²SCAN+rVV10's mean errors by pass marks that we fixed beforehand. Its measurements are mostly of small molecules, and its desorptions mostly of weakly bound ones, near 200 K. The 55 free-energy barriers to desorption from metals were 22% off, mostly too high, which passes, but is no better than guessing one value for all (rev-vdW-DF2 was 30% off, mostly too low, and misses). Without Au and Ag r²SCAN+rVV10's error is 32%, which would miss. The 31 on bare oxides and graphite were 18% off, which passes (rev-vdW-DF2 was 29% off, and misses). The 20 prefactors of desorption were 1.5 decades off, mostly too high, which only just passes, but is no better than guessing one value for all. The 16 free-energy barriers to a first reaction on metals were 26% off, mostly too low, which misses (rev-vdW-DF2 was 26% off, mostly too low, and misses). The 14 free-energy barriers to a layer's decomposition on metals were 51% off, mostly too high, which misses, and is no better than guessing one value for all (rev-vdW-DF2 was 50% off, and misses). The worst was four times too high, in a perfect layer that left its fragments no free site, and 3 more layers gave no value. The 10 chances that a precursor reacts at a collision were 4.2 decades off, too high in 8, which misses, and is no better than guessing one value for all (rev-vdW-DF2 was 4.0 decades off, too high in 8, and misses). About half of those references are our estimates from the dose that saturates a face, whereas the calculation is for its best site. The 12 chances that H₂ or CH₄ reacts at a collision with a metal were 1.6 decades off, too high in 12, which passes (rev-vdW-DF2 was 1.0 decades off, too high in 10, and passes). The 43 full layers' densities were 27% off, which misses. On metals the outcome was right for 42 of 43 molecules that react on heating, and 18 of 27 that leave whole, which misses. Another 5 of its slowest cases hadn't ended. No rate was checked for a precursor of Mo, Ru or Hf, on a native oxide, or for any precursor on a layer. The SiO₂ slab isn't in its lowest form. The values here count from the slab as it was prepared, unless they say otherwise.", "definitions": "Energies are electronic ones, in eV, with no zero-point term. A binding energy, a top and a reaction energy count from the surface and the molecule apart, and are negative where they lie lower. A reaction's top is its highest saddle, or what stands in for one, and its products may lie higher still. Its barrier is that top above the whole molecule's bound state, as it's given. No barrier was searched between that state and the gas or a path's start, so the desorption barrier is taken as the binding's size. A reaction's values are those of the site where its path was followed, and its product may lie lower at another. A table of the fastest reaction's rates takes each method's own fastest at each temperature. A star marks what is bound to the surface, and ·H a molecule or ligand that has taken up a hydrogen.", "rates": {"about": "Rates are by transition-state theory, from each named method's energies on r²SCAN+rVV10's structures, with a value for each temperature. The spread is the range of the methods' logarithms. rev-vdW-DF2 and optB88-vdW are close kin, so their agreement shows little. Gases are ideal, with their translation, rigid rotation, symmetry number and spin. Calculated vibrations are r²SCAN+rVV10's harmonic ones, of the whole molecule and of the surface's light atoms that it engages. A small imaginary one counts as real, and any under 50 cm⁻¹ is raised to that. Estimated vibrations come from a rule of ours, which turns a gas's rigid motions into soft vibrations and is fitted to calculated ones, so their prefactors are only typical ones. On 919 calculated states, most of them outside that fit, it misses the free energy's thermal part by 12% on average (about 13-fold in a rate at 280 °C), and by far more with bulky ligands, so it's shifted to match a like calculated state where there is one. Where H₂ meets a precursor's fragment, the estimate for a top or an added product is instead the median of the like calculated ones, which misses those by 7% on average. Every site is taken to cover 0.2 nm², to match the calculated one, to ignore its neighbours and to trap each molecule that strikes it while it's empty. Desorption follows from that by detailed balance. “At once” marks a constant over kT/h, about 10¹³ s⁻¹, where this theory fails and no spread is given. A reaction's rate is how fast an unreacted site is converted for good, if that were its only reaction. A product can fall back until its by-product leaves, or until a further step uses it up, which is assumed to take a second. Only the time that a site spends unreacted is counted, so a rate can exceed that step's. The rate includes the wait for a molecule, so it can't exceed the collisions, and methods that all reach that limit may still differ on the barrier. Tunnelling, other conformers and a weakly bound molecule's free gliding are left out, so the spread isn't the whole error. These are single steps on an ideal face, and not rates of growth.", "celsius": [150, 250, 350], "pressures_Pa": {"precursor": 10, "co-reactant": 100}}, "surfaces": {"oxidised Cu": {"is": "Cu₂O(100) with 5.6 bridging OH per nm² (a model of copper's native oxide)", "note": "A real native oxide is disordered, can have Cu(II) at its top, and has the metal beneath it. This slab has none of those, and no Cu that lacks a bond.", "slab's_band_edges_from_the_vacuum_eV": {"r²SCAN+rVV10": {"highest_filled": -4.16, "lowest_empty": -3.0}, "HSE06-D3(BJ)": {"highest_filled": -4.9, "lowest_empty": -2.51}}}, "SiO₂": {"is": "amorphous SiO₂ with 4.1 OH per nm²", "note": "This is one patch of 1.5 nm² of one glass, whose sites differ from each other and from other patches'. It has strained small rings, and hollows about 5 Å deep.", "slab's_band_edges_from_the_vacuum_eV": {"r²SCAN+rVV10": {"highest_filled": -8.15, "lowest_empty": -1.93}, "HSE06-D3(BJ)": {"highest_filled": -9.09, "lowest_empty": -1.75}}}}, "precursor_on_the_clean_surfaces": {"oxidised Cu": {"cell": "1.43 nm², 120 atoms before the gas, 1×1 k-points and 540 eV", "whole_molecule": {"shortest_distances_Å": {"its H to the face's Cu": 2.49}, "its_most_stretched_bond": "Co–C, by 3%", "bader_charge_of_the_bound_molecule_e": 0.0, "binding_energy_eV": {"r²SCAN+rVV10": -0.79, "rev-vdW-DF2": -0.61, "optB88-vdW": -0.81, "HSE06-D3(BJ)": -0.83, "spread": "0.22 eV (28%)"}, "vibrations": "calculated", "desorption": {"log10_prefactor_per_second_at_250_C": 16.9, "log10_rate_constant_per_second": {"r²SCAN+rVV10": [8.7, 10.3, 11.3], "rev-vdW-DF2": [10.9, 12.0, 12.8], "optB88-vdW": [8.5, 10.1, 11.2], "HSE06-D3(BJ)": [8.2, 9.9]}}}, "fastest_reaction_by_r²SCAN+rVV10_at_250_C": {"equation": "O–H* + CoCp₂ → O–Co(C₅H₅)* + CpH", "doubts": ["Some of these results are doubtful; see the notes after them."], "sort": "exchange of its C₅H₅ with the face's O–H", "lengths_at_its_top_Å": {"O–H, parting": 1.26, "H–C, forming": 1.39, "Co–O, forming": 1.92}, "barrier_eV": {"r²SCAN+rVV10": 1.18, "rev-vdW-DF2": 1.29, "optB88-vdW": 1.26, "HSE06-D3(BJ)": 1.39, "spread": "0.21 eV (18%)"}, "top_eV": {"r²SCAN+rVV10": 0.39, "rev-vdW-DF2": 0.68, "optB88-vdW": 0.46, "HSE06-D3(BJ)": 0.55, "spread": "0.29 eV (74%)"}, "desorption_barrier_of_the_by_product_eV": {"rev-vdW-DF2": 0.73, "HSE06-D3(BJ)": -0.05}, "vibrations": "calculated", "log10_prefactor_per_second_at_250_C": 11.6, "notes_on_the_results": {"doubts": ["The total spin changes on its way, and that crossing wasn't calculated."]}}, "log10_rate_of_the_fastest_reaction_per_site_per_second": {"r²SCAN+rVV10": [-5.6, -4.8, -4.2], "rev-vdW-DF2": [-8.2, -7.6, -6.6], "optB88-vdW": [-6.3, -5.4, -4.7], "HSE06-D3(BJ)": [-7.5, -6.3, -5.5], "spread": [2.6, 2.8, 2.4]}, "other_reactions": [{"equation": "CoCp₂ → C₁₀H₉Co* + H*, by C–H scission", "doubts": ["Some of these results are doubtful; see the notes after them."], "r²SCAN+rVV10": {"top_eV": 0.52, "reaction_energy_eV": -0.89}, "notes_on_the_results": {"doubts": ["A stretch of its way has no located saddle, and a higher one may lie there.", "Its reaction energy is that of a lower form of the product, to which no way was calculated."]}}, {"equation": "CoCp₂ → Co(C₅H₅)* + C₅H₅*", "doubts": ["Some of these results are doubtful; see the notes after them."], "r²SCAN+rVV10": {"top_eV": 1.08, "reaction_energy_eV": 0.43}, "notes_on_the_results": {"doubts": ["At 250 °C its product mostly falls back.", "A stretch of its way has no located saddle, and a higher one may lie there.", "The total spin changes on its way, and that crossing wasn't calculated.", "A path with a saddle 0.20 eV lower was passed over, for its poorer product or its other stages."]}}]}}, "co_reactant_on_the_clean_surface": {"oxidised Cu": {"cell": "1.43 nm², 120 atoms before the gas, 1×1 k-points and 540 eV", "whole_molecule": {"shortest_distances_Å": {"its H to the face's Cu": 3.04}, "bader_charge_of_the_bound_molecule_e": -0.01, "binding_energy_eV": {"r²SCAN+rVV10": -0.09, "rev-vdW-DF2": -0.07, "optB88-vdW": -0.09, "HSE06-D3(BJ)": -0.1, "spread": "0.03 eV"}, "vibrations": "calculated", "desorption": {"log10_prefactor_per_second_at_250_C": 12.2, "log10_rate_constant_per_second": {"r²SCAN+rVV10": [12.2, 12.3, 12.2], "rev-vdW-DF2": [12.4, 12.4], "optB88-vdW": [12.2, 12.2, 12.2], "HSE06-D3(BJ)": [12.1, 12.1, 12.1]}}}, "fastest_reaction_by_r²SCAN+rVV10_at_250_C": {"equation": "OH* + H₂ → H* + H₂O", "sort": "condensation of its H–H with the face's O–H group", "lengths_at_its_top_Å": {"H–H, parting": 0.88, "H–O, forming": 1.52, "Cu–H, forming": 1.6}, "barrier_eV": {"r²SCAN+rVV10": 1.02, "rev-vdW-DF2": 1.06, "optB88-vdW": 1.12, "HSE06-D3(BJ)": 1.07, "spread": "0.10 eV (10%)"}, "reaction_energy_with_the_by_product_in_the_gas_eV": {"r²SCAN+rVV10": 0.1, "rev-vdW-DF2": 0.08, "optB88-vdW": 0.18, "HSE06-D3(BJ)": 0.02, "spread": "0.16 eV (160%)"}, "desorption_barrier_of_the_by_product_eV": "The products lie under 0.1 eV higher apart than where the path ended, which may be a strained state.", "vibrations": "calculated", "log10_prefactor_per_second_at_250_C": 10.5}, "log10_rate_of_the_fastest_reaction_per_site_per_second": {"r²SCAN+rVV10": [-7.4, -5.2, -3.7], "rev-vdW-DF2": [-8.1, -5.8, -4.2], "optB88-vdW": [-8.5, -6.1, -4.4], "HSE06-D3(BJ)": [-7.8, -5.5, -4.0], "spread": [1.1, 0.9, 0.7]}, "other_reactions": [{"equation": "H₂ → H* + H*", "doubts": ["Some of these results are doubtful; see the notes after them."], "notes_on_the_results": {"doubts": ["At 250 °C its product mostly falls back.", "A stretch of its way has no located saddle, and a higher one may lie there.", "A path with a saddle 0.29 eV lower was passed over, for its poorer product or its other stages."]}}]}}, "co_reactant_on_what_the_precursor_leaves_at_250_C": {"oxidised Cu": {"the_fragment": "It's the product of O–H* + CoCp₂ → O–Co(C₅H₅)* + CpH. The fragment is taken as given. By r²SCAN+rVV10 at 250 °C and 10 Pa it forms at 10^-4.8 s⁻¹ for each site. That first reaction has doubts of its own. An atom that is called the face's may be the fragment's.", "cell": "1.43 nm², 130 atoms before the gas, 1×1 k-points and 540 eV", "doubts": ["Some of these results are doubtful; see the notes after them."], "whole_molecule": {"shortest_distances_Å": {"its H to the face's Co": 1.55}, "its_most_stretched_bond": "H–H, by 22%", "bader_charge_of_the_bound_molecule_e": -0.08, "binding_energy_eV": {"r²SCAN+rVV10": -0.01, "rev-vdW-DF2": -0.34, "optB88-vdW": -0.25, "HSE06-D3(BJ)": 0.4, "spread": "0.74 eV"}, "vibrations": "calculated", "desorption": {"log10_rate_constant_per_second": {"r²SCAN+rVV10": ["at once", "at once", "at once"], "rev-vdW-DF2": [12.9, "at once", "at once"], "optB88-vdW": ["at once", "at once", "at once"], "HSE06-D3(BJ)": ["at once", "at once", "at once"]}}}, "fastest_reaction_by_r²SCAN+rVV10_at_250_C": {"equation": "Co(C₅H₅)* + H₂ → CoH(C₅H₅)* + H*, with that H on an atom that held the fragment", "doubts": ["Some of these results are doubtful; see the notes after them."], "sort": "scission of its H–H bond across the fragment's bond to the face", "lengths_at_its_top_Å": {"H–H, parting": 1.04, "H–O, forming": 1.26, "Co–H, forming": 1.59}, "bader_charge_of_the_gas's_atoms_at_its_end_e": 0.27, "barrier_eV": {"r²SCAN+rVV10": 0.76, "rev-vdW-DF2": 0.72, "optB88-vdW": 0.72, "HSE06-D3(BJ)": 0.39, "spread": "0.37 eV (49%)"}, "vibrations": "calculated", "notes_on_the_results": {"doubts": ["By r²SCAN+rVV10 at 250 °C its product mostly falls back, so its rate rests on the assumed further step, and would be higher if that is quicker.", "The total spin changes on its way, and that crossing wasn't calculated.", "Its reaction energy is that of a lower form of the product, to which no way was calculated."]}}, "other_reactions": [{"equation": "Co(C₅H₅)* + H₂ → CoH* + CpH", "doubts": ["Some of these results are doubtful; see the notes after them."], "r²SCAN+rVV10": {"reaction_energy_with_the_by_product_in_the_gas_eV": 1.64, "the_same_with_the_product_settled_to_a_lower_form_which_the_rates_do_not_use_eV": 1.33}, "notes_on_the_results": {"doubts": ["The total spin changes on its way, and that crossing wasn't calculated.", "Its rate has the by-product leave before the product takes its settled form. If the two go together, the reaction may last more readily than its rate says, by up to 3.0 decades in r²SCAN+rVV10 at 250 °C."]}}], "notes_on_the_results": {"doubts": ["The bound molecule has a bond far longer than in the gas (H–H, by 22%), so it's only loosely called whole."]}}}, "comparison": {"about": "These are calculated steps on ideal slabs, and no forecast of whether or where a film grows, even where the methods agree. A rule that we built on such steps called 22 of 50 published cases of selective deposition rightly (44%), where always saying “no selectivity” gets 25. What follows comes from the same states as the rates above. The precursor's uptake is how often an empty site gains it for at least a second. Where the bound molecule stays that long, every collision is assumed to count, less any that a calculated saddle before that state turns back. Otherwise it's the collisions times the chance of its likeliest reaction that leaves its central atom there. It has a range where a product can fall back or carry that atom off, or where the whole molecule, if it ignored its neighbours, would fill most sites but leaves within a second, as the further step that uses that state up takes a second or no time. Where r²SCAN+rVV10 has a by-product leave within that second, its calculated exit is the further step, and gives no range.", "log10_of_the_precursor's_uptake_on_oxidised Cu_over_that_on_SiO₂": {"r²SCAN+rVV10": [-4.1, -3.7, -3.2], "rev-vdW-DF2": [-1.0, -2.7, -3.2], "optB88-vdW": [-3.5, -4.0, -4.3], "HSE06-D3(BJ)": [-5.1, -4.2, -3.5], "spread": [4.1, 1.5, 1.1]}, "at_250_C": "By r²SCAN+rVV10, on oxidised Cu the precursor is taken up by reacting (O–H* + CoCp₂ → O–Co(C₅H₅)* + CpH), at about 10^-5 s⁻¹. On SiO₂ the precursor is taken up by reacting (O–H* + CoCp₂ → O–Co(C₅H₅)* + CpH), at about 10^-1 s⁻¹. Its calculated uptake is at least tenfold faster on SiO₂ by all 4 methods. It's under 10^-4 s⁻¹ on both by rev-vdW-DF2."}, "run_times": {"about": "Measured hours of all the calculations that this pair draws on, most of which other records share. A card is a GPU.", "programs": ["dft", "dft", "PET-MAD-S 1.6.0", "simple-dftd3 1.7"], "r²SCAN+rVV10": {"core_hours": 1457.16}, "rev-vdW-DF2": {"core_hours": 44.75}, "optB88-vdW": {"core_hours": 57.91}, "HSE06-D3(BJ)": {"core_hours": 245.16, "card_hours": 0.07}, "ωB97M-V": {"core_hours": 105.04}, "searches, and other runs": {"core_hours": 416.68, "card_hours": 0.31}}}